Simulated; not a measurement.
{"formula": "Sr6BiSb2P", "space_group": "P2_1/c", "property": "Mössbauer parameters", "of": {"nucleus": "121Sb"}, "method": {"name": "r²SCAN+rVV10", "program": "dft", "known_error": "In our tests its isomer shifts missed 16 measured ones by 0.5 mm/s on average, and its quadrupole couplings missed 83 measured ones of various elements, three of them Sb's, by 10% in the median."}, "notes": ["The parameters are for atoms at rest. Velocities are for the γ ray of 37.13 keV. The coupling is eQVzz, for the ground level's tabulated quadrupole moment Q of −543 mb (Stone, IAEA, INDC(NDS)-0833, 2021).", "The isomer shift is against InSb, from the density at the nucleus by a straight line that is fitted to the measured shifts of 16 sites. In our tests that line put InSb itself at +0.47 mm/s, and not at zero. How well it ranks similar crystals hasn't been tested.", "Spin–orbit coupling is left out, which can move the gradients at and beside Bi and Sb. In our tests it moved some heavy elements' by next to nothing, and Bi's in Bi₂Se₃ by over half.", "The remaining notes are on the crystal's structure and ground state.", "Without spin–orbit coupling, the gap in r²SCAN+rVV10 of a compound of Pb, Bi or Po can be far wider than the real one, as it is in PbTe and Bi₂Te₃.", "With spin–orbit coupling a gap in r²SCAN+rVV10 is usually too narrow, so it needn't be nearer the real one than the gap without."], "values": {"sites": {"Sb": {"isomer_shift_mm_per_s": 1.09, "quadrupole_coupling_mm_per_s": 2.62, "Vzz_1e21_V_per_m2": -5.98, "asymmetry": 0.59, "Vzz_axis": "at 16° to its shortest bond (to Sr)"}}}, "structure": {"cell": {"a": 8.002, "b": 8.583, "c": 13.835, "beta": 124.78}, "sites": [["Sr", "4e", 0.1321, 0.178, 0.4358], ["Sr", "4e", 0.25, 0.7016, 0.4243], ["Sr", "4e", 0.4055, 0.0726, 0.2612], ["Bi", "2a", 0, 0, 0], ["Sb", "4e", 0.2207, 0.0779, 0.7463], ["P", "2d", 0.5, 0, 0.5]], "relaxed_in": "r²SCAN+rVV10", "starting_structure": "a calculated one from the Alexandria database"}, "ground_state": {"method": "r²SCAN+rVV10", "program": "dft", "energy_above_hull_meV_per_atom": 70, "magnetic_order": "none"}, "notes_on_the_results": {"notes": ["By Löwdin's projections, Sb's valence shell holds 1.52 s and 4.08 p electrons, of which the p orbital along the axis of Vzz holds 1.38 electrons, and the two across it 1.35 each on average. These counts move charge from anions to cations, so they compare only between sites with like neighbours, and to about 0.03 electron. In our tests an imbalance of under 0.2 electron followed the gradient poorly. In a few test crystals an s electron was worth about −19 mm/s of shift, and a p electron +1."]}, "run_times": {"this_property": ["r²SCAN+rVV10 single point with electric field gradients (20 atoms, 60 k-points): 22 s on 16 vCPUs (AMD EPYC).", "r²SCAN+rVV10 single point (20 atoms, 60 k-points): 28 s on 16 vCPUs (AMD EPYC).", "Together these used 13 vCPU-minutes."]}}